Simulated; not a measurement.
{"formula": "Ca5CdSe6", "space_group": "C2/m", "property": "effective masses", "method": {"name": "r²SCAN+rVV10 without spin–orbit coupling or phonons, as the bare bands' conductivity masses, averaged over each edge's carriers at 300 K", "program": "The DFT code and BoltzTraP2 26.3.1", "known_error": "In our tests against HSE06 with spin–orbit coupling, r²SCAN's mean masses were 8% off for the electrons of 12 semiconductors and 13% off for the holes of nine, which were mostly too light."}, "notes": ["A carrier's mass is the harmonic mean over directions.", "The distance to the next band is the least at one k-point, among the states within 0.1 eV of the edge.", "The remaining notes are on the crystal's structure and ground state.", "The gap in r²SCAN+rVV10 is typically 20 to 30% too narrow, by our tests."], "values": {"electron_mass_mₑ": 0.39, "electron_masses_by_direction_mₑ": {"at 2° from the normal to the bc plane": 0.34, "at 2° from c": 0.41, "along b": 0.42}, "electron_density_of_states_mass_mₑ": 0.36, "effective_density_of_conduction_states_at_300_K_per_cm3": 5.3e+18, "conduction_bottom_at": "Γ", "distance_to_the_next_conduction_band_eV": 1.4, "hole_mass_mₑ": 1.1, "hole_masses_by_direction_mₑ": {"at 8° from the normal to the bc plane": 1.1, "across that direction": 1.1}, "hole_density_of_states_mass_mₑ": 2.0, "effective_density_of_valence_states_at_300_K_per_cm3": 6.9e+19, "valence_top_at": "Γ", "distance_to_the_next_valence_band_eV": 0.0}, "structure": {"cell": {"a": 7.189, "b": 12.454, "c": 7.188, "beta": 109.45}, "sites": [["Ca", "2a", 0, 0, 0], ["Ca", "4g", 0, 0.3335, 0], ["Ca", "4h", 0, 0.1668, 0.5], ["Cd", "2d", 0, 0.5, 0.5], ["Se", "4i", 0.254, 0, 0.7461], ["Se", "8j", 0.2466, 0.3358, 0.7473]], "relaxed_in": "r²SCAN+rVV10", "starting_structure": "a calculated one from the Alexandria database"}, "ground_state": {"method": "r²SCAN+rVV10", "program": "dft", "energy_above_hull_meV_per_atom": 27, "magnetic_order": "none"}, "notes_on_the_results": {"notes": ["Two bands meet at the valence top, to within 5 meV."]}, "run_times": {"this_property": ["r²SCAN+rVV10 single point with band energies, 6 runs (12 atoms, 36 k-points): from 10 s (bands at 63 k-points) to 19 s (bands at 320 k-points) on 16 vCPUs (Intel Xeon), summing to 91 s.", "BoltzTraP2, band interpolation and Boltzmann transport (12 atoms, 5 bands, 700 irreducible k-points): 27 s on 4 vCPUs (Intel Xeon).", "Together these used 26 vCPU-minutes."]}}